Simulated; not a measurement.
{"formula": "V2IBr3", "space_group": "C2/m", "property": "one free layer's structure and bands, and the energy to peel it off the crystal", "method": {"name": "r²SCAN+U+rVV10 (U = 1 eV on V), with HSE06 for the gap that is marked so", "program": "dft", "known_error": "Layers with moments or a Hubbard U are all but untested against measurement, and in our tests of r²SCAN+rVV10 on others its exfoliation energies lay within the wide scatter of measurements for three crystals and 35% under the one measurement for a fourth, the gaps of 11 monolayers were on average a fifth narrower than tunnelling spectra give on a substrate (which itself narrows them), and the ionisation energies of three dichalcogenides were within 0.15 eV of the usual values on a substrate, so that with the narrow gaps their affinities came out 0.4 to 0.6 eV too large, while wide-gap BN's ionisation energy was 1.5 eV too small. Those tests were all without HSE06."}, "notes": ["Here k is in the reciprocal vectors of the layer's cell.", "The layer's gap and levels depend on the Hubbard U, and on the program: in our tests on three such layers, two programs' gaps differed by 0.03 to 0.5 eV.", "The layer's other figures leave out spin–orbit coupling.", "The free layer keeps the order of spins that it has within the crystal, and no other was tried.", "The shortest contact between the crystal's layers is I–Br.", "The layer was relaxed with about 14 Å of vacuum between its images, keeping its symmetry, and wasn't tested for distortions or unstable vibrations. Its cell is converged to about 0.3% by its stress, with any steps made between relaxations in fixed cells.", "The space group and the ground state are the bulk crystal's, as are the sizes of the errors in the later notes, though their warnings about the method hold for the layer too.", "The remaining notes are on the crystal's structure and ground state.", "In our tests on five chlorides and bromides, the gap in r²SCAN with a U was up to 1.5 eV too narrow.", "r²SCAN+U+rVV10 can choose the wrong magnetic order, or give one to a crystal that really has none."], "caution": "Some of these results are doubtful; see the notes after them.", "structure": {"free_layer": {"layer_group_in_its_standard_setting": "p2_1/m11", "cell": {"a": 3.892, "b": 13.172, "gamma": 90.0}, "columns": ["element", "x", "y", "height_Å", "moment_within_its_sphere_μB"], "atoms": [["V", 0.75, 0.1229, -0.109, -2.58], ["V", 0.25, 0.3767, -0.104, 2.58], ["V", 0.75, 0.6233, 0.104, -2.58], ["V", 0.25, 0.8771, 0.109, 2.58], ["I", 0.75, 0.294, -1.856, -0.01], ["I", 0.25, 0.706, 1.856, 0.01], ["Br", 0.25, 0.0354, -1.52, 0.01], ["Br", 0.25, 0.5508, -1.437, 0.0], ["Br", 0.75, 0.7927, -1.329, -0.01], ["Br", 0.25, 0.2073, 1.329, 0.01], ["Br", 0.75, 0.4492, 1.437, 0.0], ["Br", 0.75, 0.9646, 1.52, -0.01]], "relaxed_in": "r²SCAN+U+rVV10 (U = 1 eV on V)"}, "bulk_crystal": {"cell": {"a": 16.692, "b": 3.892, "c": 13.172, "beta": 128.52}, "sites": [["V", "4i", 0.248, 0, 0.1227], ["V", "4i", 0.2507, 0, 0.6225], ["I", "4i", 0.1173, 0, 0.1906], ["Br", "4i", 0.1398, 0, 0.7053], ["Br", "4i", 0.3644, 0, 0.544], ["Br", "4i", 0.3632, 0, 0.0497]], "relaxed_in": "r²SCAN+U+rVV10 (U = 1 eV on V)", "starting_structure": "a guess, made by putting other elements into another crystal's structure, and relaxing or resizing it with learned potentials"}}, "values": {"exfoliation_energy_meV_per_Å2": 11.8, "exfoliation_energy_meV_per_atom": 51, "exfoliation_energy_from_a_better_stacking_meV_per_Å2": 12.4, "layer_band_gap_eV": 2.94, "layer_gap_is_direct": null, "layer_least_direct_gap_eV": 3.01, "layer_least_direct_gap_at": "Γ", "layer_band_gap_hse06_eV": 3.92, "layer_band_gap_with_spin_orbit_eV": 2.93, "layer_ionisation_energy_eV": 5.86, "layer_electron_affinity_eV": 2.92, "layer_magnetic_order": "antiferromagnetic", "layer_thickness_between_outermost_nuclei_Å": 3.71, "layer_strain_when_freed_percent": 0.0, "layer_spacing_in_the_crystal_Å": 6.53, "shortest_contact_between_layers_Å": 3.93}, "ground_state": {"method": "r²SCAN+U+rVV10", "program": "dft", "energy_above_hull_meV_per_atom": 14, "magnetic_order": "antiferromagnetic"}, "notes_on_the_results": {"notes": ["By an estimate from runs of rigid layers, the crystal would gain 0.5 meV/Å² by sliding its layers to another stacking.", "The layer's gap comes out indirect, with its valence top at Γ and its conduction bottom at a point near k = (0.2, 0.5), but by under 0.1 eV, too little for the method to settle.", "In HSE06, by the DFT code, at the same positions and without spin–orbit coupling, the layer's gap is 3.92 eV. The crystal's gap in HSE06 is 3.85 eV.", "In the DFT code's r²SCAN+U+rVV10, the layer's gap is 2.93 eV with spin–orbit coupling and 2.94 eV without. The run with the coupling was started with the spins along the layer's normal."]}, "run_times": {"this_property": ["r²SCAN+U+rVV10 single point, 9 runs (12 atoms, 60 k-points, spin-polarised): 10 to 33 s each on 16 vCPUs, summing to 3.2 min.", "r²SCAN+U+rVV10 single point, 2 runs (12 atoms, 12 k-points, spin-polarised, cell with vacuum): 52 to 56 s each on 4 vCPUs (Intel Xeon).", "r²SCAN+U+rVV10 relaxation in a fixed cell, 3 runs (12 atoms, 12 k-points, spin-polarised, cell with vacuum, 4 steps): 20 to 29 s each on 16 vCPUs (Intel Xeon), summing to 73 s.", "r²SCAN+U+rVV10 single point with band energies, 7 runs (12 atoms, spin-polarised, cell with vacuum): from 21 s (8 k-points, bands at 13 k-points) to 60 s (12 k-points, bands at 38 k-points) on 16 vCPUs (Intel Xeon), summing to 4.5 min.", "HSE06 single point with band energies (12 atoms, 10 k-points, bands at 6 k-points, spin-polarised, cell with vacuum): 2.3 min on 32 vCPUs (Intel Xeon).", "HSE06 single point with band energies (12 atoms, 24 k-points, bands at 8 k-points, spin-polarised): 1.7 min on 16 vCPUs (Intel Xeon).", "r²SCAN+U+rVV10+SOC single point with band energies (12 atoms, 8 k-points, bands at 13 k-points, cell with vacuum): 75 s on 16 vCPUs (Intel Xeon).", "Together these used 4.5 vCPU-hours."]}}